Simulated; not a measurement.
{"formula": "TlCaLaBr6", "space_group": "P-31c", "property": "electric field gradients and quadrupole couplings", "method": {"name": "r²SCAN+rVV10", "program": "dft", "known_error": "In our tests on 74 crystals, 83 quadrupole couplings of various elements lay typically 10% from the measured ones, and within 25% four times in five, though small ones can be far off."}, "notes": ["The gradients are for atoms at rest. Vzz is the tensor's principal value of largest size. A coupling is the size of eQVzz/h, for the isotope's tabulated quadrupole moment Q (Stone, IAEA, INDC(NDS)-0833, 2021).", "Spin–orbit coupling is left out, which can move the gradients at and beside Tl. In our tests it moved some heavy elements' by next to nothing, and Bi's in Bi₂Se₃ by over half.", "We haven't compared a gradient at Tl with measurement, so the known error doesn't cover it.", "The remaining notes are on the crystal's structure and ground state.", "Without spin–orbit coupling, the gap in r²SCAN+rVV10 of a halide of Tl or Pb is typically about 10% too narrow.", "With spin–orbit coupling a gap in r²SCAN+rVV10 is usually too narrow, so it needn't be nearer the real one than the gap without."], "values": {"sites": {"Tl": {"Vzz_1e21_V_per_m2": 1.76, "asymmetry": 0.0}, "Ca": {"Vzz_1e21_V_per_m2": 0.0}, "La": {"Vzz_1e21_V_per_m2": 1.55, "asymmetry": 0.0, "isotope": "139La", "quadrupole_coupling_size_MHz": 7.71, "highest_NQR_line_MHz": 1.65}, "Br": {"Vzz_1e21_V_per_m2": -7.21, "asymmetry": 0.4, "Vzz_axis": "at 80° to its shortest bond (to Ca)", "isotope": "79Br", "quadrupole_coupling_size_MHz": 53.8, "highest_NQR_line_MHz": 27.6}}}, "structure": {"cell": {"a": 7.561, "c": 13.561}, "sites": [["Tl", "2b", 0, 0, 0], ["Ca", "2c", "1/3", "2/3", 0.25], ["La", "2d", "2/3", "1/3", 0.25], ["Br", "12i", 0.006, 0.3712, 0.128]], "relaxed_in": "r²SCAN+rVV10", "starting_structure": "a calculated one from the Alexandria database"}, "ground_state": {"method": "r²SCAN+rVV10", "program": "dft", "energy_above_hull_meV_per_atom": 67, "magnetic_order": "none"}, "notes_on_the_results": {"notes": ["By Löwdin's projections, Br's p orbital along the axis of Vzz holds 1.87 electrons, and the two across it 1.78 each on average. These counts move charge from anions to cations, so they compare only between sites with like neighbours, and to about 0.03 electron. In our tests an imbalance of under 0.2 electron followed the gradient poorly.", "At Ca, Vzz is under 0.005 in size, and is counted as zero."]}, "run_times": {"this_property": ["r²SCAN+rVV10 single point with electric field gradients (18 atoms, 75 k-points): 12 s on 16 vCPUs (Intel Xeon).", "r²SCAN+rVV10 single point (18 atoms, 75 k-points): 31 s on 16 vCPUs (Intel Xeon).", "Together these used 11 vCPU-minutes."]}}